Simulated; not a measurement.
{"formula": "Sr3(BO3)2", "space_group": "R-3c", "property": "vacancy", "of": {"defect": "O vacancy", "charge": 0}, "method": {"name": "r²SCAN supercell, relaxed in a fixed cell", "program": "dft", "known_error": "In 25 pure metals the vacancy's energy was 0.3 eV from the measured one on average and up to 1.1 eV off, and O's in twelve oxides 0.8 eV and up to 1.9; no alloy or metallic compound was checked, and of magnetic compounds only two oxides, whose O vacancies were 0.3 and 0.9 eV too high."}, "notes": ["It is in a supercell of 88 atoms that repeats every 11.3 Å.", "In the compound the chemical potential of O is at most its element's, and wherever it is lower, the vacancy costs less by as much.", "Only the neutral defect was calculated, though in a crystal with a gap a charged one may cost less.", "The remaining notes are on the crystal's structure and ground state.", "The gap in r²SCAN is typically 20 to 30% too narrow, by our tests."], "structure": {"cell": {"a": 9.055, "c": 12.534}, "sites": [["Sr", "18e", 0.3547, 0, 0.25], ["B", "12c", 0, 0, 0.1156], ["O", "36f", 0.01, 0.1581, 0.3857]], "relaxed_in": "r²SCAN", "starting_structure": "a measured one from the Crystallography Open Database"}, "values": {"formation_energy_with_its_atom_put_in_its_element_eV": 6.72, "the_same_with_no_atom_moved_eV": 6.78, "element_as": "O₂ molecules", "change_of_net_moment_muB": 0.0}, "ground_state": {"method": "r²SCAN", "program": "dft", "energy_above_hull_meV_per_atom": 0, "magnetic_order": "none"}, "notes_on_the_results": {"notes": ["Relaxing moves the nearest atom, B, by 0.05 Å inwards.", "The crystal's gap in r²SCAN is 5.19 eV, and the vacancy leaves 2.0 electrons in it, about 2.5 eV above the valence band.", "A learned potential (PET-OMat) gave DFT its first guess, and found no other low minimum by pushing the atoms around this vacancy."]}, "run_times": {"this_property": ["The learned potential PET-OMat, relaxations of a supercell with a vacancy (87 atoms, 1 defect position): 87 s on 16 vCPUs (AMD EPYC).", "r²SCAN relaxation in a fixed cell, 2 runs (4 k-points): 24 s (88 atoms, 6 steps) and 30 s (87 atoms, 7 steps) on 16 vCPUs (AMD EPYC).", "r²SCAN single point, 4 runs (87 atoms): from 15 s (4 k-points) to 70 s (3×3×3 k-mesh) on 16 vCPUs (AMD EPYC), summing to 2.3 min.", "r²SCAN single point, 2 runs (22 atoms): 8 s (16 k-points) and 14 s (108 k-points) on 4 vCPUs (AMD EPYC).", "Together these used 76 vCPU-minutes.", "Its runs, timed or not, include those on the perfect crystal, but not any shared ones behind its element's energy."]}}